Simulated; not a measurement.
{"formula": "Y11Mg9Ni4", "space_group": "Cmmm", "property": "electric field gradients and quadrupole couplings", "method": {"name": "r²SCAN", "program": "our DFT code", "known_error": "In our tests on 74 crystals, none a known magnet or with a U, 83 quadrupole couplings lay typically 10% from the measured ones, but small ones can be far off, and in four salts with nearly degenerate d orbitals Fe's Mössbauer splittings were mostly 1.6 to 3 times too large."}, "notes": ["The gradients are for atoms at rest. Vzz is the tensor's principal value of largest size. A coupling is the size of eQVzz/h, for the isotope's tabulated quadrupole moment Q (Stone, IAEA, INDC(NDS)-0833, 2021). A site's number counts its element's sites in the structure's order.", "The gradient at Ni is less sure than the known error says. In our repeats of gradients over 0.3 × 10²¹ V/m² that passed our other checks, our DFT code's and VASP's sizes differed by over a quarter at 17 of 48 sites of Ni and 12 of 44 of Ir, against 4% of all others.", "The gradients are those of the magnetic state, whose order, uneven filling of the orbitals or slight distortion can give a site a gradient or an asymmetry that the structure's symmetry forbids. Where it makes a site's atoms differ, the largest is given. An NQR line leaves out the hyperfine field of that order, which would split it."], "caution": "Some of these results are doubtful; see the notes after them.", "values": {"sites": {"Y1": {"Vzz_1e21_V_per_m2": 4.98, "asymmetry": 0.47}, "Y2": {"Vzz_1e21_V_per_m2": 4.45, "asymmetry": 0.9}, "Y3": {"Vzz_1e21_V_per_m2": 0.8, "asymmetry": 0.69}, "Y4": {"Vzz_1e21_V_per_m2": 3.92, "asymmetry": 0.64}, "Y5": {"Vzz_1e21_V_per_m2": 2.76, "asymmetry": 0.6}, "Mg1": {"Vzz_1e21_V_per_m2": 0.91, "asymmetry": 0.27, "Vzz_axis": "along c", "isotope": "25Mg", "quadrupole_coupling_size_MHz": 4.39, "highest_NQR_line_MHz": 1.3}, "Mg2": {"Vzz_1e21_V_per_m2": -0.69, "asymmetry": 0.61, "Vzz_axis": "towards a neighbouring Ni", "isotope": "25Mg", "quadrupole_coupling_size_MHz": 3.3, "highest_NQR_line_MHz": 0.932}, "Mg3": {"Vzz_1e21_V_per_m2": -0.55, "asymmetry": 0.49, "Vzz_axis": "along a", "isotope": "25Mg", "quadrupole_coupling_size_MHz": 2.62, "highest_NQR_line_MHz": 0.754}, "Ni": {"Vzz_1e21_V_per_m2": 5.27, "asymmetry": 0.69, "isotope": "61Ni", "quadrupole_coupling_size_MHz": 20.7, "highest_NQR_line_MHz": 11.1}}}, "structure": {"cell": {"a": 14.69, "b": 22.215, "c": 3.602}, "sites": [["Y", "2a", 0, 0, 0], ["Y", "4g", 0.3139, 0, 0], ["Y", "4i", 0, 0.1556, 0], ["Y", "4i", 0, 0.3731, 0], ["Y", "8p", 0.2477, 0.334, 0], ["Mg", "2c", 0.5, 0, 0.5], ["Mg", "8q", 0.1051, 0.2599, 0.5], ["Mg", "8q", 0.1502, 0.0697, 0.5], ["Ni", "8q", 0.1474, 0.4002, 0.5]], "relaxed_in": "r²SCAN", "starting_structure": "a calculated one from the Alexandria database"}, "ground_state": {"method": "r²SCAN", "program": "our DFT code", "energy_above_hull_meV_per_atom": 5, "magnetic_order": "ferromagnetic", "kind_of_order_is_decided_in_this_method": false}, "notes_on_the_results": {"notes": ["At Y1, Y2, Y3, Y4, Y5 and Ni, a coarser mesh of k-points may change the gradient by up to a quarter, or by 0.04 × 10²¹ V/m² where it is small.", "Where the asymmetry is near 1, Vzz's sign and axis say little.", "The remaining notes are on the crystal's structure and ground state.", "The magnetic order is undecided, since the lowest states are too close to rank with confidence. DFT often gives a metal weak moments that the real one lacks, so this one's may not be real."]}, "run_times": {"this_property": ["Our DFT code, r²SCAN single point with electric field gradients, 2 runs (24 atoms, spin-polarised): 2.9 min (168 k-points) and 5.0 min (312 k-points) on 16 vCPUs (Intel Xeon)."]}}